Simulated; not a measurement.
{"material": "amorphous Sb₁₅Si₁₅Se₇₀", "family": "infrared chalcogenide glasses", "design": {"base": "Se", "second": "Si", "second_percent": 15, "third": "Sb", "third_percent": 15, "fourth": null, "fourth_percent": 0}, "nominal_atomic_percent": {"Sb": 15.0, "Se": 70.0, "Si": 15.0}, "method": "A learned potential (a NEP) cooled 6 melts of about 100 atoms (starting temperature 1200 K) at 0.7 K/ps, under 0.3 GPa, and another, PET-MAD, annealed them. r²SCAN+rVV10 then relaxed each glass's atoms and volume at 0 K. The melts were cooled under a load, which was chosen to bring six trial glasses near their measured densities. So fast a quench leaves more disorder than a real glass has, and the composition may really crystallise or unmix. VASP then calculated the cells in r²SCAN+rVV10 at one k-point, without spin. A cell counts as relaxed if no force is over 0.15 eV/Å. A learned potential proposes how the ions follow a strain or a field, and directions in which it slides are pinned. That can leave one cell's modulus a fifth too high. The moduli are Voigt's averages, an upper bound. Neighbours are counted within 0.4 Å of the sum of their covalent radii but not across four-membered rings, and their means are over the atoms. The mean bond length averages each kind of bond's median. The formation energy is from the elements' crystals and molecules, whose runs had their own cutoff and k-meshes, with no correction. The electrons' responses are plain r²SCAN's. The spectrum is of independent electrons on a finer mesh, with the empty bands raised by HSE06's shift. Tauc's line is fitted where α is 100,000 to 400,000 per cm. The index is at 1550 nm, from that spectrum alone. The index leaves out the defects' absorption, below the Tauc gap or under 0.25 eV in r²SCAN. A nearly gapless cell's index can be a fifth from the others'.", "check_against_measurements": {"summary": "Against measurements on chalcogenide films and glasses, this method's mean error, and its root-mean-square error in a change, were: density 3% low and 4% (32 cases, and 1 with no value); Young's modulus 14% low and 20% (32 cases); index 7% high and 11% (18 cases); dielectric constant κ 4% high and 24% (8 cases, and 2 with no value); Tauc gap 22% low and 29% (27 cases). Over amorphous materials of all sorts, they were 1% high and 2% for 50 bond lengths, and 1% high and 13% for 53 coordination numbers. Between like materials the Tauc gap did no better than predicting no change. There were too few cases to judge dielectric constant κ. No formation energy or thermal conductivity was compared.", "properties": {"density": {"bar": "met", "least_change_taken_as_resolved": "10%"}, "Young's modulus": {"bar": "missed, with an error in a change of 20%, against a bar of 13% and 44% for predicting no change", "least_change_taken_as_resolved": "22%"}, "refractive index": {"bar": "missed, with an error in a change of 11%, against a bar of 3.5% and 22% for predicting no change", "least_change_taken_as_resolved": "13%"}, "mean bond length": {"bar": "missed, with an error in a change of 2.7% among films, against a bar of 2% and 22% for predicting no change", "least_change_taken_as_resolved": "4%"}, "mean coordination number": {"bar": "missed, with an error in a change of 13% (15% among films), against a bar of 10% and 69% for predicting no change", "least_change_taken_as_resolved": "17%"}}, "failed": {"Tauc gap, between like materials": "an error in a change of 29%, against a bar of 9% and 24% for predicting no change"}}, "remarks": ["Tauc's line is fitted to the cells' mean r²SCAN spectrum of independent electrons, raised by that much, where α is 100,000 to 400,000 cm⁻¹."], "density_g_per_cm3": {"mean": 4.183, "standard_error": 0.017, "cells": 6}, "youngs_modulus_gpa": {"mean": 13.849, "standard_error": 0.801, "cells": 6}, "refractive_index": {"mean": 2.595, "standard_error": 0.017, "cells": 4}, "tauc_gap_ev": {"mean": 1.788, "standard_error": 0.033, "cells": 4}, "mean_coordination": {"mean": 2.517, "standard_error": 0.02, "cells": 6}, "mean_bond_length_angstrom": {"mean": 2.435, "standard_error": 0.004, "cells": 6}, "formation_energy_ev_per_atom": {"mean": -0.238, "standard_error": 0.002, "cells": 6}, "reuss_lower_bound_on_youngs_modulus_gpa": 11.248, "neighbours": {"Sb": {"Se": {"number": 3.311, "median_distance_angstrom": 2.637}}, "Se": {"Sb": {"number": 0.71, "median_distance_angstrom": 2.637}, "Se": {"number": 0.462, "median_distance_angstrom": 2.369}, "Si": {"number": 0.857, "median_distance_angstrom": 2.286}}, "Si": {"Se": {"number": 4.0, "median_distance_angstrom": 2.286}}}, "spectrum": {"note": "Near and below the gap it includes the defect states that so fast a quench leaves.", "photon_energy_ev": [0.8, 1.3, 1.8, 2.3, 2.8, 3.3, 3.8, 4.3, 4.8], "epsilon_2": [4.053, 1.119, 1.016, 1.802, 3.952, 6.408, 7.865, 8.03, 7.441]}, "notes_on_the_results": {"remarks": ["Cell 1 gave no response to a field. Its gap in r²SCAN is under 0.25 eV, which is too narrow for a finite field.", "Cell 3 gave no response to a field. Its gap in r²SCAN is under 0.25 eV, which is too narrow for a finite field.", "Cell 4 gave no response to a field. Its ε∞ was very uneven or far too large, as a level in the gap can make it, and is left out.", "HSE06's highest filled and lowest empty levels at Γ, which may be a defect's, lie 0.11, 1.60, 0.27, 0.51 eV apart in the cells. It puts the six levels on each side of the gap 0.46 eV further apart, on average, than r²SCAN does.", "The cells' own indices are 2.547, 2.594, 2.626, 2.610, and those cells' mean density is 4.197 g/cm³."]}, "run_times": ["melt and quench on a learned NEP in LAMMPS, and an anneal on PET-MAD-S 1.6, 6 runs (97 to 103 atoms): 1,085 to 1,281 s each on 4 vCPUs (AMD EPYC).", "r²SCAN+rVV10 relaxation in VASP, 6 runs (97 to 103 atoms): 387 to 2,423 s each on 16 vCPUs (AMD EPYC, Intel Xeon).", "r²SCAN response to a field in VASP, with no result, 2 runs: 55 to 101 s each on 16 vCPUs (Intel Xeon).", "r²SCAN+rVV10 elastic constants in VASP, 6 runs (97 to 103 atoms): 875 to 1,095 s each on 16 vCPUs (AMD EPYC, Intel Xeon).", "HSE06 levels in VASP, 4 runs (97 to 103 atoms): 191 to 236 s each on 16 vCPUs (AMD EPYC, Intel Xeon).", "r²SCAN optical spectrum in VASP, 4 runs (97 to 103 atoms): 455 to 944 s each on 16 vCPUs (AMD EPYC, Intel Xeon).", "r²SCAN response to a field in VASP, 2 runs (103 atoms): 1,766 to 3,184 s each on 16 vCPUs (AMD EPYC, Intel Xeon).", "r²SCAN+rVV10 force constants in VASP, 2 runs (103 atoms): 407 to 771 s each on 16 vCPUs (AMD EPYC, Intel Xeon)."]}